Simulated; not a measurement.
{"formula": "K2PdF6", "space_group": "P-3m1", "property": "electric field gradients and quadrupole couplings", "method": {"name": "r²SCAN", "program": "dft", "known_error": "In our tests on 74 crystals, 83 quadrupole couplings of various elements lay typically 10% from the measured ones, and within 25% four times in five, though small ones can be far off."}, "notes": ["The gradients are for atoms at rest. Vzz is the tensor's principal value of largest size. A coupling is the size of eQVzz/h, for the isotope's tabulated quadrupole moment Q (Stone, IAEA, INDC(NDS)-0833, 2021).", "The remaining notes are on the crystal's structure and ground state.", "In our tests on compounds of Rh, Ir, Pd, Pt or Au with oxygen or a halogen, the gap in r²SCAN was typically 30 to 50% narrower than HSE06's, which may itself be too wide."], "caution": "The crystal's structure or ground state is in some doubt; see the notes after the results.", "structure": {"cell": {"a": 5.709, "c": 4.616}, "sites": [["K", "2d", "1/3", "2/3", 0.2835], ["Pd", "1a", 0, 0, 0], ["F", "6i", 0.1627, 0.8373, 0.7736]], "relaxed_in": "r²SCAN", "starting_structure": "a calculated one from the Materials Project"}, "values": {"sites": {"K": {"Vzz_1e21_V_per_m2": 0.084, "asymmetry": 0.0, "Vzz_axis": "along c", "isotope": "39K", "quadrupole_coupling_size_MHz": 0.122, "highest_NQR_line_MHz": 0.061}, "Pd": {"Vzz_1e21_V_per_m2": null}, "F": {"Vzz_1e21_V_per_m2": 21.7, "asymmetry": 0.06}}}, "ground_state": {"method": "r²SCAN", "program": "dft", "energy_above_hull_meV_per_atom": 0, "magnetic_order": "none"}, "notes_on_the_results": {"notes": ["In 10²¹ V/m², Vzz comes out as −1.56 (asymmetry 0.00) at Pd. That isn't given as a value, since it's what is left of large parts that cancel, on which our codes have disagreed.", "The remaining notes are on the crystal's structure and ground state.", "Learned potentials relaxed some other structures of this formula and put them higher, and DFT didn't calculate them, so one may still be lower."]}, "run_times": {"this_property": ["r²SCAN single point with electric field gradients (9 atoms, 384 k-points): 5 s on 4 vCPUs (AMD EPYC)."]}}